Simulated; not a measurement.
{"material": "amorphous SiO₂/largely crystalline HfO₂ with an oxide layer of 50% Sm and 50% Te", "family": "dipole layers between amorphous silica and largely crystalline hafnia", "design": {"dopant": "Sm", "codopant": "Te", "share": 50}, "added_cations_1e14_per_cm2": {"Sm": 3.63, "Te": 3.63}, "method": "Learned potentials made this structure. NEP89 quenched the two films, and PET-MAD relaxed them, and then, with every mass set to 25 u, melted the middle of the stack at 5000 K, held it at 3200 K for 4.5 ps, cooled it to 1400 K in 9 ps and then to 100 K, and relaxed it. r²SCAN in our DFT code at 500 eV (PAW, Γ point, dipole correction) then relaxed it for up to 12 steps, towards 0.12 eV/Å. Atoms tagged 0 stayed where the potentials put them, and those tagged 2 moved as one body. The undoped stacks' and crystalline oxides' values were calculated beforehand in our DFT code, with the same PAW files. A threshold shift is the vacuum step of a blank, which is the same stack with a layer of HfO₂, less this stack's. The learned potential is poor for open 4f shells, so it melted Y in place of Sm, and only the DFT relaxation tells the two apart. There Sm is trivalent, with its 4f electrons held in the core, so their levels are left out of the gap.", "check_against_measurements": "This method missed its check: for six elements, differences between mean shifts were 0.32 V off, where 0.25 was allowed and predicting no change gives 0.44. That supports a large change's direction, and not its size. The other quantities are unchecked. No measured shift was compared for Sm. No measured shift was compared for Te.", "limits": "There is no silicon channel, gate metal or fixed charge, and the layer was put at the interface by hand. The potentials have no explicit long-range electrostatics. PET-MAD's energies favour large dipoles more than r²SCAN's do, so it probably exaggerates differences between layers. The slab's free faces can set its gap. The melt's height is fixed by an assumed volume for each oxide, which the added thickness mostly repeats.", "note": "This is one small glass. Its step scatters from glass to glass by 0.6 to 1.2 V, depending on the layer, so only the mean of many is a prediction. A state's shares are as our DFT code divides it among the atoms, and another division would give other shares.", "caution": "Some of these results are doubtful; see the notes after them.", "zero_of_the_shifts": "The blank only adds HfO₂ to HfO₂, which should shift nothing, yet its vacuum step lies 0.26 ± 0.05 V from that of the stack with no layer, for an unknown cause. So the zero of these shifts is unsure by about that much, and those from the blank were mostly more negative than the measured ones.", "threshold_shift_of_all_cells_V": {"mean": -0.492, "standard_error": 0.078, "cells": 128, "mean_from_the_stack_with_no_layer": -0.228}, "r2SCAN": {"vacuum_step_hafnia_less_silica_eV": 0.339, "slab_gap_eV": 2.66, "highest_filled_state_shares": {"Si": 0.0, "O": 0.95, "Hf": 0.04, "Sm": 0.0, "Te": 0.0}, "lowest_empty_state_shares": {"Si": 0.01, "O": 0.44, "Hf": 0.01, "Sm": 0.02, "Te": 0.53}, "threshold_shift_V": -1.955, "largest_force_left_eV_per_angstrom": 0.118, "dopants": {"Sm": {"effective_coordination_number": 5.64, "oxygen_bond_angstrom": 2.317, "share_of_its_oxygens_on_Si": 0.29, "share_of_its_oxygens_on_Hf": 0.67}, "Te": {"effective_coordination_number": 3.02, "oxygen_bond_angstrom": 1.881, "share_of_its_oxygens_on_Si": 0.09, "share_of_its_oxygens_on_Hf": 0.36}}, "Si_O_Si_bridges": 44, "oxygens_on_one_Si": 8, "O_O_bonds": 0}, "structure_from_the_learned_potentials": {"cell_angstrom": [10.5, 10.5, 30.0], "elements": "Si O Si O O O O O O Si O O O O Si Si O Si O Si O O O O Si O Si Si O O Si O O Si Si Si O O O Si O Si O O O Si Si Si Si O O O O O O O O O O O Si Si O O Si O O Si O O O O Hf O O O O O O O O O O O Hf Hf Hf O Hf O O O O O Hf Hf O O Hf O Hf O O O Hf O O O O Hf Hf O O Hf O O O O Hf Hf O O Hf Hf O O Hf O O Hf O O O Hf Hf O O O Hf O Hf O Hf O O O O O O Sm O O Te O O O O Sm O Te Te Te O Sm O Sm", "tags": "1110101011001010111000011000011000001001101011011110011011100010000111001111212221121112122211122121222212112221222121112112111221111221122122221111111111111111111111", "positions_angstrom": [[4.839, 9.694, 11.621], [10.386, 0.999, 10.484], [2.23, 8.667, 11.585], [9.895, 1.526, 6.33], [0.268, 1.366, 13.177], [2.95, 8.216, 5.607], [3.644, 8.852, 12.421], [3.954, 6.67, 9.032], [7.395, 5.259, 12.335], [10.445, 0.33, 11.968], [7.539, 0.433, 5.561], [5.524, 9.154, 5.532], [1.456, 7.256, 11.844], [8.316, 4.594, 7.973], [7.719, 9.437, 11.609], [4.426, 3.384, 8.855], [3.462, 2.65, 12.835], [7.233, 4.539, 9.159], [2.065, 2.258, 10.624], [0.412, 2.685, 6.872], [1.203, 8.597, 7.519], [1.874, 0.763, 8.497], [1.94, 2.366, 6.456], [7.292, 6.027, 9.849], [8.06, 6.302, 11.243], [10.326, 4.081, 6.307], [7.068, 9.426, 6.002], [8.041, 10.284, 8.602], [0.317, 2.795, 8.501], [5.164, 8.796, 10.29], [5.654, 4.08, 16.267], [9.375, 7.399, 7.553], [2.1, 6.208, 7.102], [9.219, 7.242, 5.935], [4.06, 9.236, 6.262], [2.875, 1.327, 7.307], [4.751, 0.449, 14.364], [3.12, 4.274, 8.527], [8.546, 5.795, 5.61], [7.526, 3.546, 12.031], [6.302, 9.811, 12.33], [1.636, 7.568, 6.329], [7.873, 7.83, 11.709], [5.764, 4.244, 8.502], [7.659, 3.523, 10.392], [3.525, 2.127, 11.31], [8.265, 1.59, 6.438], [4.032, 8.28, 9.253], [0.486, 6.724, 10.629], [4.511, 3.048, 10.42], [7.667, 10.058, 10.128], [0.289, 7.352, 5.402], [3.415, 0.221, 6.263], [9.665, 5.965, 11.17], [2.648, 8.738, 10.01], [9.588, 9.929, 8.266], [0.803, 4.876, 16.984], [4.156, 0.616, 11.278], [9.024, 10.102, 12.32], [7.849, 1.303, 8.017], [10.303, 8.498, 8.316], [2.657, 5.803, 8.576], [1.41, 5.877, 9.624], [7.112, 9.356, 7.634], [8.732, 4.411, 6.429], [4.313, 8.902, 7.813], [8.168, 8.371, 5.401], [1.006, 1.712, 9.52], [1.21, 9.826, 12.008], [10.426, 8.055, 9.866], [4.19, 2.051, 7.953], [7.878, 3.098, 5.936], [4.234, 9.923, 19.229], [4.696, 5.192, 16.938], [0.76, 5.942, 20.903], [9.518, 0.682, 18.927], [0.76, 4.246, 24.598], [2.435, 0.844, 18.932], [4.261, 4.247, 24.598], [0.76, 9.496, 24.599], [9.512, 1.837, 22.589], [4.214, 0.686, 20.876], [4.22, 3.263, 20.73], [7.761, 9.494, 24.598], [7.81, 9.94, 19.165], [4.277, 4.744, 19.229], [6.014, 7.331, 20.498], [4.262, 9.495, 24.598], [2.5, 7.352, 20.465], [6.012, 9.812, 22.779], [6.009, 1.839, 22.589], [9.512, 9.812, 22.778], [9.693, 3.397, 18.816], [7.694, 8.493, 20.562], [0.737, 4.734, 19.17], [2.51, 8.345, 24.169], [4.258, 7.055, 24.536], [1.581, 1.777, 15.58], [9.512, 3.095, 24.171], [7.732, 9.105, 16.971], [4.262, 5.68, 23.068], [7.763, 4.246, 24.599], [7.764, 7.054, 24.539], [4.262, 1.805, 24.545], [9.483, 7.28, 20.453], [2.511, 4.564, 22.78], [4.259, 8.484, 20.69], [6.277, 2.606, 12.452], [9.512, 4.559, 22.776], [6.012, 3.095, 24.172], [9.512, 8.344, 24.17], [7.795, 0.636, 20.883], [0.761, 7.053, 24.542], [4.263, 0.433, 23.073], [2.505, 7.091, 22.585], [4.3, 5.95, 20.916], [0.762, 1.804, 24.544], [10.197, 5.536, 14.542], [5.043, 2.424, 13.956], [0.713, 9.877, 19.397], [2.513, 1.842, 22.59], [10.307, 7.696, 16.369], [9.52, 2.098, 20.401], [2.511, 3.097, 24.173], [2.443, 8.809, 18.921], [4.837, 2.645, 16.099], [2.517, 2.16, 20.522], [6.012, 4.563, 22.78], [6.012, 7.088, 22.587], [5.993, 2.086, 20.408], [6.019, 0.625, 18.983], [0.762, 0.693, 20.939], [7.747, 3.12, 20.582], [7.762, 0.43, 23.071], [0.761, 5.682, 23.069], [3.922, 10.442, 17.0], [5.824, 8.628, 18.717], [7.761, 1.804, 24.541], [0.763, 0.432, 23.072], [7.756, 5.99, 20.924], [7.764, 5.679, 23.069], [9.514, 7.088, 22.587], [6.011, 8.345, 24.168], [2.512, 9.816, 22.781], [4.777, 8.244, 15.496], [10.1, 10.344, 15.56], [7.668, 6.861, 15.568], [2.542, 5.985, 18.992], [0.762, 8.463, 20.817], [2.993, 2.035, 17.163], [9.585, 8.736, 18.976], [0.828, 3.249, 20.668], [10.315, 1.603, 15.022], [5.839, 4.252, 14.6], [5.777, 3.397, 18.804], [9.602, 5.992, 18.931], [6.001, 6.064, 18.923], [5.962, 7.244, 17.016], [2.61, 3.466, 18.732], [8.742, 8.514, 15.518], [0.944, 6.215, 15.73], [3.661, 9.695, 15.28], [8.636, 3.26, 13.143], [7.811, 4.577, 18.973], [7.242, 4.237, 16.659], [8.107, 4.852, 14.635]]}, "structure_after_r2SCAN": {"cell_angstrom": [10.5, 10.5, 30.0], "elements": "Si O Si O O O O O O Si O O O O Si Si O Si O Si O O O O Si O Si Si O O Si O O Si Si Si O O O Si O Si O O O Si Si Si Si O O O O O O O O O O O Si Si O O Si O O Si O O O O Hf O O O O O O O O O O O Hf Hf Hf O Hf O O O O O Hf Hf O O Hf O Hf O O O Hf O O O O Hf Hf O O Hf O O O O Hf Hf O O Hf Hf O O Hf O O Hf O O O Hf Hf O O O Hf O Hf O Hf O O O O O O Sm O O Te O O O O Sm O Te Te Te O Sm O Sm", "tags": "1110101011001010111000011000011000001001101011011110011011100010000111001111212221121112122211122121222212112221222121112112111221111221122122221111111111111111111111", "positions_angstrom": [[4.838, 9.716, 11.626], [10.396, 1.008, 10.476], [2.231, 8.685, 11.578], [9.895, 1.526, 6.33], [0.317, 1.419, 13.145], [2.95, 8.216, 5.607], [3.636, 8.883, 12.412], [3.954, 6.67, 9.032], [7.386, 5.334, 12.288], [10.455, 0.37, 11.976], [7.539, 0.433, 5.561], [5.524, 9.154, 5.532], [1.469, 7.266, 11.828], [8.316, 4.594, 7.973], [7.724, 9.487, 11.609], [4.426, 3.384, 8.855], [3.494, 2.733, 12.81], [7.229, 4.567, 9.155], [2.083, 2.277, 10.607], [0.412, 2.685, 6.872], [1.203, 8.597, 7.519], [1.874, 0.763, 8.497], [1.94, 2.366, 6.456], [7.286, 6.075, 9.8], [8.06, 6.354, 11.193], [10.326, 4.081, 6.307], [7.068, 9.426, 6.002], [8.041, 10.284, 8.602], [0.317, 2.795, 8.501], [5.16, 8.814, 10.29], [5.588, 4.326, 16.166], [9.375, 7.399, 7.553], [2.1, 6.208, 7.102], [9.219, 7.242, 5.935], [4.06, 9.236, 6.262], [2.875, 1.327, 7.307], [4.776, 0.594, 14.341], [3.12, 4.274, 8.527], [8.546, 5.795, 5.61], [7.592, 3.628, 12.031], [6.301, 9.826, 12.331], [1.636, 7.568, 6.329], [7.906, 7.883, 11.659], [5.764, 4.244, 8.502], [7.682, 3.58, 10.386], [3.535, 2.154, 11.314], [8.265, 1.59, 6.438], [4.033, 8.282, 9.259], [0.494, 6.733, 10.626], [4.533, 3.052, 10.412], [7.652, 10.104, 10.125], [0.289, 7.352, 5.402], [3.415, 0.221, 6.263], [9.659, 5.981, 11.135], [2.647, 8.747, 9.999], [9.588, 9.929, 8.266], [0.643, 5.122, 16.984], [4.158, 0.64, 11.276], [9.02, 10.166, 12.317], [7.849, 1.303, 8.017], [10.303, 8.498, 8.316], [2.657, 5.803, 8.576], [1.406, 5.877, 9.614], [7.112, 9.356, 7.634], [8.732, 4.411, 6.429], [4.313, 8.902, 7.813], [8.168, 8.371, 5.401], [1.014, 1.72, 9.524], [1.193, 9.829, 11.996], [10.437, 8.064, 9.858], [4.19, 2.051, 7.953], [7.878, 3.098, 5.936], [4.153, 10.146, 19.252], [4.53, 5.325, 16.853], [0.688, 6.188, 20.919], [9.432, 0.92, 18.943], [0.67, 4.48, 24.613], [2.398, 1.08, 18.934], [4.171, 4.48, 24.613], [0.671, 9.729, 24.614], [9.423, 2.071, 22.604], [4.128, 0.922, 20.888], [4.121, 3.507, 20.772], [7.671, 9.728, 24.613], [7.731, 10.182, 19.196], [4.164, 4.976, 19.278], [5.926, 7.565, 20.514], [4.172, 9.729, 24.613], [2.409, 7.588, 20.482], [5.922, 10.046, 22.794], [5.92, 2.073, 22.604], [9.422, 10.046, 22.793], [9.644, 3.611, 18.825], [7.599, 8.73, 20.571], [0.654, 4.964, 19.217], [2.42, 8.578, 24.184], [4.168, 7.289, 24.551], [1.706, 2.06, 15.443], [9.422, 3.329, 24.186], [7.723, 9.367, 16.956], [4.172, 5.914, 23.083], [7.673, 4.479, 24.614], [7.674, 7.287, 24.554], [4.173, 2.039, 24.56], [9.399, 7.532, 20.475], [2.421, 4.798, 22.795], [4.18, 8.725, 20.699], [6.376, 2.659, 12.478], [9.422, 4.793, 22.791], [5.922, 3.328, 24.187], [9.422, 8.578, 24.185], [7.706, 0.862, 20.894], [0.671, 7.287, 24.558], [4.173, 0.667, 23.088], [2.416, 7.324, 22.6], [4.192, 6.193, 20.937], [0.672, 2.038, 24.559], [10.324, 5.895, 14.499], [5.084, 2.568, 13.935], [0.634, 10.109, 19.403], [2.423, 2.076, 22.605], [10.302, 7.984, 16.398], [9.438, 2.325, 20.424], [2.421, 3.33, 24.188], [2.363, 9.038, 18.93], [4.988, 2.788, 16.039], [2.414, 2.392, 20.553], [5.923, 4.796, 22.795], [5.922, 7.322, 22.602], [5.885, 2.306, 20.429], [5.925, 0.856, 18.993], [0.688, 0.937, 20.936], [7.643, 3.326, 20.589], [7.673, 0.664, 23.086], [0.671, 5.916, 23.084], [3.881, 10.625, 16.975], [5.763, 8.861, 18.706], [7.672, 2.037, 24.556], [0.673, 0.666, 23.087], [7.653, 6.237, 20.918], [7.674, 5.913, 23.084], [9.425, 7.321, 22.602], [5.921, 8.579, 24.183], [2.423, 10.05, 22.796], [4.619, 8.424, 15.426], [10.166, 10.696, 15.675], [7.719, 7.207, 15.437], [2.453, 6.237, 18.982], [0.681, 8.712, 20.828], [3.06, 2.345, 17.18], [9.499, 8.974, 18.996], [0.729, 3.497, 20.722], [10.425, 1.873, 14.967], [5.79, 4.468, 14.506], [5.612, 3.584, 18.789], [9.549, 6.254, 18.948], [5.824, 6.288, 18.924], [5.918, 7.459, 16.959], [2.483, 3.724, 18.796], [8.779, 8.836, 15.529], [0.956, 6.504, 15.825], [3.593, 9.934, 15.26], [8.749, 3.408, 13.1], [7.716, 4.822, 18.977], [7.134, 4.634, 16.617], [8.198, 5.107, 14.627]]}, "notes_on_the_results": {"known_limit": "Where our DFT code holds a lanthanide's 4f shell in the core, it uses pslibrary's PAW files with an added f projector. That projector was set by agreement with VASP, so a repeat in VASP isn't wholly independent. "}, "run_times": ["melt and quench of 2 cells with the learned potential PET-MAD, 64 runs (166 atoms): 2,149 to 7,914 s each on 4 vCPUs (AMD EPYC, Intel Xeon).", "r²SCAN relaxation in our DFT code, 128 runs (166 atoms): 129 to 959 s each on 16 vCPUs (AMD EPYC, Intel Xeon).", "HSE06 single point in our DFT code, 4 runs (166 atoms): 522 to 1,186 s each on 16 vCPUs (AMD EPYC, Intel Xeon)."]}